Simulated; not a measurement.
{"formula": "FeV3(PO4)6", "space_group": "R3", "property": "piezoelectric response", "method": {"name": "r²SCAN+U (U = 2.5 eV on Fe and 1 eV on V), from the Berry phases and stresses of strained cells, the Born charges and the vibrations at Γ, at 0 K, with those charges from Berry phases, and with the electronic permittivity in HSE06, in its magnetic order", "program": "dft", "known_error": "In our tests of r²SCAN on three crystals like wurtzite, d₃₃ was 2 to 20% from the measured one, and a soft crystal's coefficients, or those whose electrons' and atoms' parts largely cancel, can be much further off; none of those tests was on a magnet."}, "notes": ["Perturbation theory here doesn't take r²SCAN with spin, so the electronic permittivity, on which k² and g rest in part, is HSE06's. In our tests HSE06's electronic permittivity was 5% below the measured one in MnO, and 7 to 25% below PBEsol+U's in four oxides.", "The coefficients are the independent ones of one domain, in Voigt's notation, with x along a and y in the plane of a and b. e is for a held strain, and d for a free crystal. Both change sign in the inverted crystal.", "The remaining notes are on the crystal's structure and ground state.", "In our tests on oxides, the gap in r²SCAN with a U missed measured ones by 0.5 eV on average, and was about as often too wide as too narrow.", "r²SCAN+U can choose the wrong magnetic order, or give one to a crystal that really has none."], "caution": "The crystal's structure or ground state is in some doubt; see the notes after the results.", "structure": {"cell": {"a": 8.319, "c": 21.495}, "sites": [["Fe", "3a", 0, 0, 0.0007], ["V", "3a", 0, 0, 0.2222], ["V", "3a", 0, 0, 0.4995], ["V", "3a", 0, 0, 0.7186], ["P", "9b", 0.0499, 0.3868, 0.7762], ["P", "9b", 0.0594, 0.6726, 0.2771], ["O", "9b", -0.0186, 0.8115, 0.5503], ["O", "9b", 0.0638, 0.209, 0.7649], ["O", "9b", 0.07, 0.2199, 0.0554], ["O", "9b", 0.0043, 0.8246, 0.2707], ["O", "9b", 0.1419, 0.4927, 0.1194], ["O", "9b", 0.1828, 0.7419, 0.6169], ["O", "9b", 0.1561, 0.4745, 0.8365], ["O", "9b", 0.1937, 0.7334, 0.3327]], "relaxed_in": "r²SCAN+U (U = 2.5 eV on Fe and 1 eV on V)", "starting_structure": "a calculated one from the Materials Project"}, "values": {"largest_longitudinal_e_C_per_m2": 0.49, "largest_longitudinal_d_pC_per_N": 4.2, "largest_shear_d_pC_per_N": 8.0, "size_of_hydrostatic_d_pC_per_N": 2.9, "largest_longitudinal_g_mV_m_per_N": 21.2, "largest_thickness_coupling_k2_percent": 0.9, "largest_shear_thickness_coupling_k2_percent": 1.0, "largest_clamped_film_e31f_C_per_m2": 0.48, "largest_harvesting_figure_GPa": 1.2, "e_C_per_m2": {"e11": -0.12, "e14": 0.27, "e15": 0.28, "e22": 0.23, "e31": 0.29, "e33": 0.02}, "d_pC_per_N": {"d11": -0.7, "d14": 6.1, "d15": 6.2, "d22": 1.5, "d31": 2.8, "d33": -2.6}, "elastic_constants_GPa": {"C11": 135, "C12": 11.9, "C13": 45.0, "C33": 89.4, "C44": 43.0, "C14": -6.0, "C15": 0.5}}, "ground_state": {"method": "r²SCAN+U", "program": "dft", "energy_above_hull_meV_per_atom": 38, "magnetic_order": "ferromagnetic", "kind_of_order_is_decided_in_this_method": false}, "notes_on_the_results": {"notes": ["The longitudinal e is largest in size along (x, y, z) = (0.15, 0.88, 0.46), at +0.49 C/m². Of that, +0.01 comes from the electrons with the atoms held, and +0.48 from the atoms' shifts, to which the vibration at 257 cm⁻¹ (69% O and 22% V, by kinetic energy) gives +0.29.", "A plate's most nearly longitudinal thickness vibration has a coupling k² of up to 0.9%, with the plate's normal along (x, y, z) = (0.19, 0.85, 0.50). Along it, the static permittivity with the cell held is 21.8, and the stiffness against stretching is 136 GPa. A shear thickness vibration's k² is up to 1.0%, with the normal along (x, y, z) = (0.90, 0.40, 0.17). Its motion is along (x, y, z) = (−0.14, 0.06, 0.99), with an e of 0.30 C/m² in size and a stiffness at zero field of 43.0 GPa. The static permittivity along that normal is 22.0.", "In a film that its substrate holds in the plane, the transverse coefficient e₃₁,f, which is the charge on its faces for a stretch in the plane, is up to 0.48 C/m² in size, with the film's normal along (x, y, z) = (0.09, 0.95, 0.29). With that normal, e₃₁,f is −0.48 C/m² for a stretch along (x, y, z) = (0.69, −0.27, 0.68), against +0.06 for one across that. Of the −0.48, −0.06 comes from the electrons with the atoms held, and −0.42 from the atoms' shifts. The harvesting figure e₃₁,f²/ε is up to 1.2 GPa, with the normal along (x, y, z) = (0.08, 0.95, 0.29), where the film's relative permittivity is 22.1.", "In size, the largest longitudinal d is 4.2 pC/N, along (x, y, z) = (0.13, 0.89, 0.45). The largest voltage coefficient g of a plate with electrodes on its faces, which is d over the free crystal's permittivity, both along its normal, is 21.2 mV m/N, along (x, y, z) = (0.13, 0.88, 0.45). The largest shear coefficient of any cut is 8.0 pC/N in size, with the field along (x, y, z) = (0.87, 0.14, 0.46), and the shear in the plane normal to the field. The hydrostatic coefficient, which is the polarisation that an equal pressure on all sides gives, is 2.9 pC/N in size. For a field along the polar axis, in whichever sense gives the larger result, the least of the three principal strain coefficients is −2.6 pC/N.", "For comparison, the crystal was relaxed again and calculated wholly in PBEsol, with a U of 3.5 eV on Fe and 2.4 eV on V. Its volume there is 1.0% larger. Its gap on the k-mesh is then 1.34 eV. That gives a largest longitudinal e of 0.45 C/m² and d of 4.0 pC/N. That relaxation, and any run in PBEsol with phonons or Berry phases, count in this record's times, but not in its values.", "The remaining notes are on the crystal's structure and ground state.", "The magnetic order is undecided, since the lowest states are too close to rank with confidence. The spins lie 8.3 Å or more apart and hardly couple, so they would be paramagnetic at all but the lowest temperatures.", "The gap depends on the order: in r²SCAN+U and on the same k-points, another state, with opposed spins and no net moment, has a gap that is 0.06 eV wider."]}, "run_times": {"this_property": ["r²SCAN+U finite-difference Γ-point phonons with their ground state (34 atoms, 50 k-points, spin-polarised): 39 min on 16 vCPUs (Intel Xeon).", "r²SCAN+U single point with Berry-phase polarisation, 74 runs (34 atoms, 4×4×4 k-mesh, spin-polarised): 25 s to 1.8 min each on 16 vCPUs, summing to 80 min.", "HSE06 single point (34 atoms, 16 k-points, spin-polarised): 89 s on 16 vCPUs (Intel Xeon).", "HSE06 DFPT permittivity and Born charges with their ground state (34 atoms, 16 k-points, further k-points of its own for the field's response, spin-polarised): 12 min on 32 vCPUs (Intel Xeon).", "PBEsol+U single point, 2 runs (34 atoms, spin-polarised): 48 s (3×3×3 k-mesh) and 2.2 min (98 k-points) on 4 vCPUs (Intel Xeon Platinum 8124M).", "PBEsol+U relaxation (34 atoms, 3×3×3 k-mesh, spin-polarised, 8 steps): 64 s on 4 vCPUs (Intel Xeon 6975P-C).", "PBEsol+U single point with band energies, 3 runs (34 atoms, 98 k-points, spin-polarised): from 1.7 min (bands at 34 k-points) to 6.8 min (bands at 22 k-points) on 4 vCPUs, summing to 10 min.", "PBEsol+U DFPT Γ-point phonons, permittivity and Born charges with their ground state (34 atoms, 4×4×4 k-mesh, further k-points of its own for the field's response, spin-polarised): 8.2 min on 16 vCPUs (Intel Xeon).", "PBEsol+U single point with Berry-phase polarisation, 5 runs (34 atoms, 4×4×4 k-mesh, spin-polarised): 21 to 51 s each on 16 vCPUs (Intel Xeon), summing to 3.3 min.", "Together these used 43 vCPU-hours."]}}